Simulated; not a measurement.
{"formula": "P4O10", "space_group": "R3c", "property": "relaxed structure and ground state", "method": {"name": "MS2", "program": "VASP 6.6.1", "in_general": "The crystal is relaxed with density functional theory in VASP, a plane-wave PAW code, using MS2, a meta-GGA functional, with spin. DFT starts from a learned potential's guess (PET-MAD or PET-OMat) where that lies near the starting structure, and from the starting structure too where the guess goes far. A few collinear magnetic orders are tried wherever a moment survives, and the relaxation keeps the starting symmetry unless such an order lowers it. All this is at 0 K, for perfectly ordered crystals, without zero-point energy, spin–orbit coupling, a Hubbard U or long-range dispersion forces. VASP gives the energies, forces and stresses, and our own optimiser moves the atoms and the cell, with the stress corrected for the finite cutoff. In our tests, runs on one structure settled in states up to 0.17 eV per atom apart, and volumes were up to 8% too small."}, "notes": ["Its formula, as written here, counts as 2 formula units."], "caution": "Some of these results are doubtful; see the notes after them.", "structure": {"cell": {"a": 11.171, "c": 13.706}, "sites": [["P", "6a", 0, 0, 0], ["P", "18b", 0.0728, 0.1667, 0.1669], ["O", "6a", 0, 0, 0.3951], ["O", "18b", 0.0653, 0.1489, 0.0506], ["O", "18b", 0.1337, 0.3064, 0.2018], ["O", "18b", 0.1489, 0.065, 0.6996]], "relaxed_in": "MS2", "starting_structure": "a measured one from the Crystallography Open Database", "before_relaxation": {"space_group": "R3c", "cell": {"a": 10.229, "c": 13.526}, "sites": [["P", "6a", 0, 0, 0], ["P", "18b", 0.0152, 0.1641, 0.1688], ["O", "6a", 0, 0, 0.3883], ["O", "18b", 0.0169, 0.1468, 0.0515], ["O", "18b", 0.0275, 0.2974, 0.207], ["O", "18b", 0.1417, 0.0169, 0.7004]]}}, "values": {"volume_Å3_per_atom": 17.64, "density_g_per_cm3": 1.91, "formation_energy_eV_per_atom": -1.982, "band_gap_eV": 6.42, "least_direct_gap_eV": 6.42, "magnetic_order": "none"}, "measured": ["The calculation began from the structure of COD 2310555 (Cruickshank, Acta Crystallographica 17, 677, 1964)."], "notes_on_the_results": {"notes": ["Relaxed P₄O₁₀ (its formula unit is taken as P₂O₅): space group R3c, 28 atoms in the primitive cell, 17.64 Å³ per atom, 1.91 g/cm³", "Neighbours: P1 has 4 O (1 at 1.44 and 3 at 1.60 Å). P2 has 4 O (1 at 1.44 and 3 at 1.60 Å). O1 has 1 P at 1.44 Å. O2 has 2 P at 1.60 Å (122° apart). O3 has 1 P at 1.44 Å. O4 has 2 P at 1.60 Å (122° apart).", "The strongest bonds, judged by their lengths, form separate P₄O₁₀ groups, and the shortest contact between those is O–O at 3.03 Å.", "DFT ends in this structure both from the starting structure and from a learned potential's guess.", "Formation energy: −1.982 eV per atom, from black P (space group Cmce; measured enthalpies usually start from red P or else from white P, which lies higher) and O₂ molecules.", "Magnetism: no moments survive from a start with parallel spins.", "Band gap (MS2): 6.42 eV, direct, at Γ."], "on_the_method": {"caveats": ["Its layers, chains or molecules are all but unbound in this functional, so its volume probably depends on where the relaxation stopped."]}}, "run_times": {"this_calculation": ["VASP, MS2 single point, 2 runs (28 atoms, 3×3×3 k-mesh, spin-polarised, light settings): 6.7 to 6.8 min each on 4 vCPUs (AMD EPYC).", "The learned potential PET-OMat, finite-difference Hessian to precondition DFT's relaxation, 6 runs (28 atoms): 9 to 18 s each on 4 vCPUs, summing to 79 s.", "VASP, MS2 relaxation, 6 runs (28 atoms): from 6.1 min (3×3×3 k-mesh, 5 steps) to 52 min (3×3×3 k-mesh, 22 steps) on 16 vCPUs, summing to 2.1 h.", "VASP, MS2 single point with band energies (28 atoms, 3×3×3 k-mesh, bands at 30 k-points): 6.6 min on 16 vCPUs (AMD EPYC).", "Together these used 36 vCPU-hours."]}}